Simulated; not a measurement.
{"formula": "Rb2AgSnBr5", "space_group": "Cmc2_1", "property": "orbital make-up of the electronic states", "method": {"name": "r²SCAN+rVV10, with Löwdin's projections of the states", "program": "our DFT code", "known_error": "In our tests on 61 crystals, our DFT code and VASP agreed within 0.05 eV on a centre and 1 point on a share nine times in ten, but another choice of orbitals often changes a share by 10 to 60% of itself, and typically moves a centre by 0.1 eV, or by 0.3 for an early metal's d and 0.7 for a metal's p."}, "notes": ["Our DFT code projects the states on free atoms' orbitals, made orthogonal by Löwdin's method, and our own script averages over energy, so counts and shares are approximate.", "A shell's centre is the mean energy of the middle 80% of its filled states, over all its element's atoms, and its marks are the means around their 10% and 90% points. Its count includes its share of the bonds, so a formally empty shell has one too.", "Energies are from the valence-band top, and states are counted down to −12 eV, or −17 for Rb 4p, Sn 5s, Sn 5p and Br 4p. A shell may have gaps between its marks, so its centre is a mean and needn't be a level. Weight in a distant band can pull a mark far out, and the centre too.", "The shares of the highest filled and the lowest empty state are means over any states that are degenerate with them. Those within 0.3 eV can differ, since a flatter band nearby can outweigh that state.", "The rest of the states lies in shells that aren't named, such as most elements' outer s, or in no orbital, as between the atoms. Most metals' empty p shells aren't projected on, so their neighbours' counts and shares take in part of that weight.", "These states are calculated without spin–orbit coupling, which would split Br 4p, Rb 4p and Sn 5p.", "The remaining notes are on the crystal's structure and ground state.", "r²SCAN+rVV10 puts Cu's and Ag's filled d levels too high, so such a compound's gap is typically 1 to 2 eV too narrow, and can close."], "caution": "The crystal's structure or ground state is in some doubt; see the notes after the results.", "structure": {"cell": {"a": 4.485, "b": 19.133, "c": 13.789}, "sites": [["Rb", "4a", 0, 0.1111, 0], ["Rb", "4a", 0, 0.1288, 0.383], ["Ag", "4a", 0, 0.4871, 0.2286], ["Sn", "4a", 0, 0.2053, 0.6833], ["Br", "4a", 0, 0.0516, 0.6391], ["Br", "4a", 0, 0.2882, 0.0391], ["Br", "4a", 0, 0.3059, 0.3294], ["Br", "4a", 0, 0.36, 0.689], ["Br", "4a", 0, 0.4969, 0.9166]], "relaxed_in": "r²SCAN+rVV10", "starting_structure": "a calculated one from the Alexandria database"}, "values": {"filled_shells": {"Rb 4p": {"electrons_per_atom": 6.0, "centre_eV": -9.86, "lower_mark_eV": -9.9, "upper_mark_eV": -9.8}, "Ag 4d": {"electrons_per_atom": 9.9, "centre_eV": -2.17, "lower_mark_eV": -3.4, "upper_mark_eV": -0.7}, "Sn 5s": {"electrons_per_atom": 2.0, "centre_eV": -5.03, "lower_mark_eV": -6.9, "upper_mark_eV": -0.2}, "Sn 5p": {"electrons_per_atom": 1.4, "centre_eV": null, "lower_mark_eV": null, "upper_mark_eV": -2.1}, "Br 4p": {"electrons_per_atom": 5.6, "centre_eV": -2.11, "lower_mark_eV": -3.6, "upper_mark_eV": -0.7}}, "shares_within_0.3_eV_of_the_valence_band_top_percent": {"Br 4p": 65, "Ag 4d": 17, "Sn 5s": 16, "the rest": 2}, "shares_within_0.3_eV_of_the_conduction_band_bottom_percent": {"Sn 5p": 75, "Br 4p": 11, "the rest": 14}, "shares_of_the_highest_filled_state_percent": {"Br 4p": 68, "Sn 5s": 23, "Ag 4d": 8, "the rest": 1}, "shares_of_the_lowest_empty_state_percent": {"Sn 5p": 77, "Br 4p": 8, "the rest": 15}}, "ground_state": {"method": "r²SCAN+rVV10", "program": "our DFT code", "energy_above_hull_meV_per_atom": 25, "magnetic_order": "none"}, "notes_on_the_results": {"notes": ["Part of Sn 5p lies far down, among the s bands, which pull its lower mark down to −13.7 eV, and can pull its centre too, which comes out at −4.14 eV, so neither is given as a value.", "The highest energy at which Rb 4p holds most of the states is −9.71 eV, and the next band begins 3.10 eV above that.", "The remaining notes are on the crystal's structure and ground state.", "The crystal's relaxation moved far from the starting structure."]}, "run_times": {"this_property": ["Our DFT code, r²SCAN+rVV10 single point with density of states (18 atoms, 108 k-points, 676-point k-mesh for the density of states): 78 s on 16 vCPUs (AMD EPYC)."]}}